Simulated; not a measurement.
{"formula": "ZnTiW(PO4)3", "space_group": "R3c", "property": "Bader charges", "method": {"name": "r²SCAN+U (U = 1.4 eV on Ti and 3 eV on W), with Bader's analysis of the density", "program": "our DFT code", "known_error": "In our tests on over 100 crystals, our DFT code's and VASP's mean charges of an element differed by 0.01 e in the median, and by about 0.3 e at most, in perchlorates, where our DFT code's match a calculation with all the electrons."}, "notes": ["Sites are numbered by element in the order of the structure's list, and are given only where an element's atoms differ by 0.05 e or more.", "A Bader charge is not an oxidation state: in a salt it's usually smaller, and in an alloy it also counts how the atoms share the space.", "Our own script averages the atoms' charges, and gives any maximum of the density on a bond between two like atoms of a non-metal or metalloid to those atoms.", "The values leave out spin–orbit coupling.", "The remaining notes are on the crystal's structure and ground state.", "The gap in r²SCAN+U may be too narrow, but a U on Mo or W can also open a gap in a crystal that is really a metal.", "The magnetic orders were compared without spin–orbit coupling, which is strong on W, and can change which is lowest.", "r²SCAN+U can choose the wrong magnetic order, or give one to a crystal that really has none."], "caution": "The crystal's structure or ground state is in some doubt; see the notes after the results.", "structure": {"cell": {"a": 8.681, "c": 20.747}, "sites": [["Zn", "6a", 0, 0, -0.0012], ["Ti", "6a", 0, 0, 0.1443], ["W", "6a", 0, 0, 0.3571], ["P", "18b", 0.0085, 0.3015, 0.2488], ["O", "18b", 0.0017, 0.1907, 0.189], ["O", "18b", 0.0091, 0.1866, 0.9237], ["O", "18b", 0.0217, 0.2151, 0.3092], ["O", "18b", 0.1744, 0.4885, 0.2397]], "relaxed_in": "r²SCAN+U (U = 1.4 eV on Ti and 3 eV on W)", "starting_structure": "a calculated one from the Alexandria database"}, "values": {"mean_charges_e": {"Zn": 1.48, "Ti": 2.45, "W": 2.23, "P": 3.9, "O": -1.49}, "charges_of_unlike_sites_e": {"O1": -1.43, "O2": -1.51, "O3": -1.53, "O4": -1.49}, "mean_basin_volumes_Å3": {"Zn": 10.3, "Ti": 7.2, "W": 12.9, "P": 2.8, "O": 15.3}}, "ground_state": {"method": "r²SCAN+U", "program": "our DFT code", "energy_above_hull_meV_per_atom": 57, "magnetic_order": "ferromagnetic", "kind_of_order_is_decided_in_this_method": false}, "notes_on_the_results": {"notes": ["The remaining notes are on the crystal's structure and ground state.", "Started from a learned potential's guess instead, DFT relaxes the crystal into another form, with space group Cc and 12.58 Å³ per atom, which is 16 meV per atom lower, and which the energy above the hull doesn't count.", "The lowest calculated mixture of competing phases rests on the fitted energy of W, with which that metal's compounds are usually off by 0.1 eV for each of its atoms, and seldom by over 0.3. Alloys and other metal-rich compounds of W are left out in r²SCAN+U, and one of them might lower the mixture.", "The magnetic order is undecided, since the lowest states are too close to rank with confidence.", "The gap depends on the order: in r²SCAN+U and on the same k-points, another state, with opposed spins and no net moment, has a gap that is 0.18 eV wider."]}, "run_times": {"this_property": ["Our DFT code, r²SCAN+U single point with Bader charges (36 atoms, 108 k-points, spin-polarised): 63 s on 16 vCPUs (AMD EPYC)."]}}